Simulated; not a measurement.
{"material": "amorphous Al₅₉Si₂₆Zr₁₅ oxide", "nominal_atomic_percent": {"Al": 21.81, "O": 63.03, "Si": 9.61, "Zr": 5.55}, "how_its_cells_were_made": "The learned potential PET-MAD-S 1.6 cooled 6 melts of about 100 atoms (starting temperature 3600 to 4000 K) at 79 to 87 K/ps, with its pressure corrected to DFT's, to 45% of their starting temperature, and then to 300 K in a few ps. VASP, in r²SCAN+rVV10 without spin, then relaxed each glass's atoms and volume at 0 K. Springs kept the hot anions from pairing. So fast a quench leaves more disorder than a real glass has, and the composition may really crystallise or unmix.", "cell": "Number 2 of 6. One cell's values scatter about the glass's.", "atoms_in_the_cell": {"Al": 22, "O": 63, "Si": 9, "Zr": 6}, "structure": {"method": "A learned potential's quench, last relaxed in r²SCAN+rVV10 by our DFT code.", "cubic_cell_side_angstrom": 10.501, "positions_angstrom": {"Al": [[1.39, 0.61, 2.4], [8.69, 0.15, 2.38], [10.44, 10.49, 5.14], [6.37, 7.53, 9.47], [8.19, 8.58, 4.27], [4.22, 0.68, 2.18], [2.7, 8.62, 6.32], [7.91, 1.62, 9.88], [8.67, 9.26, 0.02], [2.85, 1.91, 10.16], [0.92, 4.43, 10.3], [3.48, 4.44, 8.78], [3.35, 7.58, 9.64], [5.44, 7.82, 4.95], [0.9, 9.37, 9.11], [9.4, 1.25, 7.48], [3.74, 5.47, 0.8], [7.18, 5.52, 7.72], [4.88, 4.84, 6.03], [1.99, 5.96, 7.36], [4.48, 2.29, 4.85], [9.07, 6.77, 2.16]], "O": [[6.74, 8.88, 5.34], [3.89, 1.1, 3.79], [1.12, 2.69, 0.05], [1.4, 3.75, 3.3], [6.07, 4.2, 7.21], [9.23, 8.23, 1.25], [7.95, 3.25, 0.36], [3.77, 8.32, 4.99], [6.53, 7.16, 7.69], [10.47, 5.91, 2.65], [5.44, 7.49, 3.15], [7.87, 0.65, 8.28], [6.63, 3.39, 2.73], [2.7, 2.86, 8.52], [1.52, 0.67, 9.28], [2.47, 6.24, 3.42], [4.78, 8.62, 9.21], [0.76, 1.29, 4.03], [2.43, 2.66, 5.49], [10.46, 0.86, 1.39], [5.15, 5.04, 1.73], [10.48, 8.44, 7.93], [0.54, 1.08, 6.69], [10.02, 10.13, 9.81], [9.51, 9.72, 3.76], [2.8, 7.48, 7.66], [4.47, 1.95, 6.62], [7.98, 6.94, 3.57], [9.62, 1.99, 9.23], [7.28, 5.54, 9.54], [1.99, 8.52, 10.01], [8.97, 10.48, 6.23], [1.03, 9.0, 5.67], [4.78, 4.0, 4.52], [6.35, 2.39, 9.28], [2.74, 1.15, 1.33], [3.45, 4.98, 7.02], [8.46, 1.61, 3.32], [1.87, 9.49, 2.8], [9.83, 5.05, 10.29], [9.02, 7.96, 5.85], [5.78, 6.15, 5.26], [4.65, 9.49, 2.01], [7.77, 8.62, 9.19], [3.89, 3.6, 10.44], [3.51, 7.21, 1.02], [5.79, 10.27, 7.48], [0.75, 6.43, 6.26], [7.92, 5.52, 1.56], [10.44, 3.58, 5.46], [1.76, 5.16, 8.92], [3.21, 9.98, 7.32], [7.24, 9.44, 2.78], [4.07, 0.8, 9.31], [7.97, 4.0, 4.61], [8.44, 2.62, 6.78], [1.97, 5.03, 1.15], [4.19, 5.93, 9.56], [8.69, 5.21, 6.89], [6.37, 1.93, 5.01], [6.39, 7.85, 0.71], [5.46, 1.5, 1.32], [8.0, 0.33, 0.65]], "Si": [[1.41, 5.27, 2.71], [6.03, 8.62, 2.05], [7.37, 2.57, 3.91], [0.22, 1.24, 10.24], [8.31, 4.83, 0.14], [4.5, 10.04, 8.43], [0.01, 7.85, 6.43], [1.1, 2.84, 4.59], [8.94, 3.95, 5.96]], "Zr": [[6.42, 5.39, 3.33], [5.82, 3.23, 0.76], [6.38, 1.98, 7.31], [3.14, 8.06, 2.81], [2.5, 1.49, 7.22], [7.65, 9.19, 7.22]]}}, "density": {"method": "The volume that VASP's r²SCAN+rVV10 gave after the learned potential's quench.", "known_error": "It was 4% from the measured density (root mean square) in 45 oxide glasses and dense films.", "g_per_cm3": 3.44}, "thermal_conductivity": {"method": "Calculated by the harmonic theory of Allen and Feldman, in r²SCAN+rVV10 without spin, by our plane-wave PAW DFT code. That relaxed the cell's atoms again at its volume, to 0.003 eV/Å, and found its force constants by perturbation theory, at 500 eV and Γ. They were interpolated to 4×4×4 wavevectors, with the long-ranged forces of the Born charges. A mode's diffusivity sums its couplings to the others by the heat flux, and we gave that sum's delta function a Gaussian's standard deviation of 1.4 meV, which is four spacings of the lower half of the modes. The modes have Bose–Einstein statistics, and the structure is frozen at every temperature. Anharmonicity, the long free paths of sound waves, any electrons' heat and a film's interfaces are left out.", "known_error": "It usually reads low, and it failed its check on films. For about 55 bulk oxide glasses at room temperature, it gave a median 0.8 of the measured value, and 0.65 to 1.1 for eight in ten. About a quarter of those were measured as diffusivities, which we multiplied by our own heat capacities. For 19 oxide and nitride films the median was 0.8 too, but that range was 0.5 to 1.6, and it predicted the changes between one laboratory's films no better than assuming none. In–Zn and In–Ga–Zn oxides read 0.45 to 0.75, and no oxide of Hf or Zr could be checked. Other temperatures are nearly unchecked, and the cold values can be much lower still, as Si₃N₄'s was at 100 K.", "at_300_k_w_per_m_k": 1.11, "along_x_y_and_z_at_300_k_w_per_m_k": [1.1, 1.11, 1.12], "by_temperature_w_per_m_k": {"100 K": 0.466, "150 K": 0.703, "200 K": 0.882, "250 K": 1.01, "300 K": 1.11, "400 K": 1.24, "500 K": 1.31, "600 K": 1.36}}, "dielectric_response": {"method": "Perturbation theory in r²SCAN+rVV10 by our DFT code, on a shifted 2×2×2 mesh, with the ions' part from the harmonic modes at Γ. One soft mode can dominate that part in a cell.", "known_error": "These weren't themselves checked against measurements. In 356 oxide cells both constants were a median 2% above those of a method in VASP, whose static constant erred by about 25% against measured oxides. That one was 1.6 to 1.8 times too high for five of nine films with much La or Zr, and only 0.4 to 0.6 of the four highest measured constants, those of Nb₂O₅, SrTa₂O₆, LaLuO₃ and a bismuth borate.", "electronic_dielectric_constant": 3.01, "static_dielectric_constant": 9.26, "mean_born_charges_e": {"Al": 2.86, "O": -1.91, "Si": 3.31, "Zr": 4.58}}, "run_times": ["r²SCAN+rVV10 relaxation, perturbation theory with a field and Allen–Feldman sums in our DFT code (100 atoms): 436 s on 16 vCPUs (AMD EPYC)."]}